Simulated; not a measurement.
{"formula": "Rb2CrH5", "space_group": "P4/mmm", "property": "band gap", "method": {"name": "HSE06, without phonons or spin–orbit coupling", "program": "dft", "known_error": "In our tests on 44 magnetic insulators of 3d metals, HSE06 missed the measured gap, mostly an edge of absorption, by 0.7 eV on average, and was usually too wide."}, "notes": ["Whether the gap is direct is judged in the zone of the magnetic cell, which is twice as large as the crystal's primitive cell and folds its bands.", "HSE06 can open a false gap in a magnetic chalcogenide, pnictide or intermetallic compound of V, Cr, Fe, Co or Ni that is really a metal, or make a real gap far too wide: in one of our tests three times the measured one.", "Excitations within a partly filled d shell can absorb light far below this gap.", "The remaining notes are on the crystal's structure and ground state.", "r²SCAN can choose the wrong magnetic order, or give one to a crystal that really has none."], "values": {"band_gap_eV": 3.89, "gap_type": "indirect", "least_direct_gap_eV": 4.18}, "structure": {"cell": {"a": 6.297, "c": 3.646}, "sites": [["Rb", "2e", 0, 0.5, 0.5], ["Cr", "1a", 0, 0, 0], ["H", "1b", 0, 0, 0.5], ["H", "4j", 0.1951, 0.1951, 0]], "relaxed_in": "r²SCAN", "starting_structure": "a calculated one, made by putting other elements into a structure from the Materials Project or the Crystallography Open Database and relaxing it with the learned potential PET-OMat"}, "ground_state": {"method": "r²SCAN", "program": "dft", "energy_above_hull_meV_per_atom": 12, "band_gap_eV": 2.68, "magnetic_order": "antiferromagnetic"}, "run_times": {"this_property": ["HSE06 single point with band energies (16 atoms, 32 k-points, bands at 1 k-point, spin-polarised): 15 s on 16 vCPUs (AMD EPYC)."]}}